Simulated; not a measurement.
{"formula": "LaAu6In", "space_group": "Pmm2", "property": "Mössbauer parameters", "of": {"nucleus": "197Au"}, "method": {"name": "r²SCAN", "program": "dft", "known_error": "Those of linear gold(I) were 11 to 38% too small, and those of square-planar gold(III) up to 1.9 mm/s off, most of all where the measured one is near zero."}, "notes": ["Spin–orbit coupling is left out, which can move the gradients at and beside Au and In. In our tests it moved some heavy elements' by next to nothing, and Bi's in Bi₂Se₃ by over half.", "Where the asymmetry is near 1, the signs and Vzz's axis say little.", "The line was fitted to shifts from −1.47 to +2.45 mm/s, so one outside that range may be further off."], "structure": {"cell": {"a": 4.366, "b": 6.654, "c": 5.777}, "sites": [["La", "1a", 0, 0, 0], ["Au", "1b", 0, 0.5, 0.0253], ["Au", "1c", 0.5, 0, 0.5718], ["Au", "2g", 0, 0.273, 0.5354], ["Au", "2h", 0.5, 0.2846, 0.2088], ["In", "1d", 0.5, 0.5, 0.7259]], "relaxed_in": "r²SCAN", "starting_structure": "a calculated one from the Alexandria database"}, "values": {"sites": {"Au1": {"isomer_shift_mm_per_s": null, "quadrupole_splitting_mm_per_s": -1.53, "Vzz_1e21_V_per_m2": -12.8, "asymmetry": 0.89, "Vzz_axis": "along a"}, "Au2": {"isomer_shift_mm_per_s": null, "quadrupole_splitting_mm_per_s": 1.31, "Vzz_1e21_V_per_m2": 12.2, "asymmetry": 0.25, "Vzz_axis": "along c"}, "Au3": {"isomer_shift_mm_per_s": null, "quadrupole_splitting_mm_per_s": 1.15, "Vzz_1e21_V_per_m2": 9.51, "asymmetry": 0.96, "Vzz_axis": "at 73° to its shortest bond (to Au)"}, "Au4": {"isomer_shift_mm_per_s": null, "quadrupole_splitting_mm_per_s": 1.98, "Vzz_1e21_V_per_m2": 18.4, "asymmetry": 0.3, "Vzz_axis": "at 80° to its shortest bond (to Au)"}}}, "ground_state": {"method": "r²SCAN", "program": "dft", "energy_above_hull_meV_per_atom": 97, "magnetic_order": "none"}, "notes_on_the_results": {"notes": ["The parameters are for atoms at rest. Velocities are for the γ ray of 77.3 keV. The splitting has the sign of eQVzz, for the ground level's tabulated quadrupole moment Q of +547 mb (Stone, IAEA, INDC(NDS)-0833, 2021). A site's number counts its element's sites in the structure's order.", "At Au1 the isomer shift comes out as +2.23 mm/s.", "At Au2 the isomer shift comes out as +2.03 mm/s.", "At Au3 the isomer shift comes out as +2.06 mm/s.", "At Au4 the isomer shift comes out as +4.06 mm/s.", "By Löwdin's projections in the DFT code, Au1's d orbitals hold 9.70 electrons, and dxy + dx²−y² − (dxz + dyz)/2 − dz² is +0.03, with z along the axis of Vzz; Au2's d orbitals hold 9.69 electrons, and dxy + dx²−y² − (dxz + dyz)/2 − dz² is −0.01, with z along the axis of Vzz; Au4's d orbitals hold 9.68 electrons, and dxy + dx²−y² − (dxz + dyz)/2 − dz² is 0.00, with z along the axis of Vzz. These counts move charge from anions to cations, so they compare only between sites with like neighbours, and to about 0.03 electron. A positive imbalance makes Vzz more positive, but uneven p orbitals, which aren't counted, often outweigh it.", "The isomer shift is against a source in Pt, from the density at the nucleus by a straight line that is fitted to the measured shifts of 12 sites. It misses those by nearly a fifth of their range, so the shift isn't given as a value."]}, "run_times": {"this_property": ["r²SCAN single point with electric field gradients (8 atoms, 2,340 k-points): 3.1 min on 4 vCPUs (Intel Xeon).", "r²SCAN single point with electric field gradients on a coarser k-mesh as a check (8 atoms, 1,120 k-points): 76 s on 4 vCPUs (Intel Xeon).", "r²SCAN single point (8 atoms, 540 k-points): 59 s on 4 vCPUs (AMD EPYC).", "Together these used 21 vCPU-minutes."]}}